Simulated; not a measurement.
{"formula": "CsK3Zn2H8", "space_group": "P-3m1", "property": "refractive index and optical absorption", "method": {"name": "r²SCAN by independent particles, moved to HSE06's gap, without excitons, local fields, phonons or spin–orbit coupling", "program": "dft", "known_error": "In our tests on 54 crystals with direct gaps over 1.2 eV, it missed the refractive index measured below the gap by 3% on average, while Abbe numbers were about a quarter too high, and absorption near the edge was often only half the measured."}, "notes": ["The onsets share the error of HSE06's gap. In our tests on 150 semiconductors to which it gave 1 to 4 eV, HSE06 missed the measured gap by 0.3 eV on average, and was up to about 1 eV too narrow in ionic ones.", "The remaining notes are on the crystal's structure and ground state.", "The gap in r²SCAN is typically 20 to 30% too narrow, by our tests."], "structure": {"cell": {"a": 5.719, "c": 9.799}, "sites": [["Cs", "1a", 0, 0, 0], ["K", "1b", 0, 0, 0.5], ["K", "2d", "1/3", "2/3", 0.2842], ["Zn", "2d", "1/3", "2/3", 0.7039], ["H", "2d", "1/3", "2/3", 0.5382], ["H", "6i", 0.1766, 0.8234, 0.7559]], "relaxed_in": "r²SCAN", "starting_structure": "a calculated one from the Alexandria database"}, "values": {"refractive_index_at_long_wavelengths": 1.66, "electronic_permittivity": 2.75, "refractive_index_at_589_nm": 1.7, "refractive_index_at_589_nm_by_polarisation": {"across c": 1.69, "along c": 1.73}, "birefringence_at_long_wavelengths": 0.032, "birefringence_at_589_nm": 0.042, "abbe_number": 21, "onset_of_direct_absorption_at_1_per_μm_eV": 3.84, "onset_above_band_gap_eV": 0.02, "onset_of_direct_absorption_at_10_per_μm_eV": 4.7, "direct_absorption_at_589_nm_per_μm": 0, "efficiency_of_an_ideal_solar_cell_0.5_μm_thick_by_direct_absorption_percent": 0.2}, "ground_state": {"method": "r²SCAN", "program": "dft", "energy_above_hull_meV_per_atom": 59, "magnetic_order": "none"}, "notes_on_the_results": {"notes": ["Every transition is moved up by 0.65 eV, which makes the least direct gap 3.81 eV, as in HSE06. That is also its band gap.", "The transition across r²SCAN's least direct gap, at Γ, is allowed: its Kane energy 2|p|²/m is 1.05 eV, as a mean over polarisations (0.00 across c and 3.1 along c).", "Some polarisation reaches 1 per μm at 3.81 eV, and at 4.33 eV all of them do, a spread of 0.52 eV. By axis, it is first reached at 4.33 eV across c and 3.81 eV along c.", "Up to 11 eV, the mean ε₂, smoothed by 0.1 eV, has peaks of 0.88 at 4.8 eV and 5.4 at 6.9 eV."]}, "run_times": {"this_property": ["HSE06 single point with band energies (14 atoms, 36 k-points, bands at 3 k-points): 16 s on 16 vCPUs (Intel Xeon).", "r²SCAN single point with independent-particle optics (14 atoms, 75 k-points, 88 bands, k·p interpolation between the k-points): 34 s on 4 vCPUs (Intel Xeon).", "r²SCAN single point with independent-particle optics (14 atoms, 75 k-points, 1 k-point for the optics, 26 empty bands): 14 s on 4 vCPUs (Intel Xeon).", "Together these used 7.5 vCPU-minutes."]}}